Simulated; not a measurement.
{"formula": "Mg14ZnAl", "space_group": "Amm2", "property": "electric field gradients and quadrupole couplings", "method": {"name": "r²SCAN", "program": "dft", "known_error": "In our tests on 74 crystals, 83 quadrupole couplings of various elements lay typically 10% from the measured ones, and within 25% four times in five, though small ones can be far off."}, "notes": ["The gradients are for atoms at rest. Vzz is the tensor's principal value of largest size. A coupling is the size of eQVzz/h, for the isotope's tabulated quadrupole moment Q (Stone, IAEA, INDC(NDS)-0833, 2021). A site's number counts its element's sites in the structure's order."], "caution": "Some of these results are doubtful; see the notes after them.", "structure": {"cell": {"a": 10.099, "b": 6.29, "c": 10.81}, "sites": [["Mg", "2a", 0, 0, 0], ["Mg", "2a", 0, 0, 0.5004], ["Mg", "4c", 0.2521, 0, 0.1675], ["Mg", "4c", 0.2536, 0, 0.6673], ["Mg", "4d", 0, 0.2497, 0.7525], ["Mg", "4e", 0.5, 0.2498, 0.247], ["Mg", "8f", 0.2628, 0.2485, 0.4209], ["Zn", "2b", 0.5, 0, 0.5045], ["Al", "2b", 0.5, 0, 0.0028]], "relaxed_in": "r²SCAN", "starting_structure": "a calculated one from the Alexandria database"}, "values": {"sites": {"Mg1": {"Vzz_1e21_V_per_m2": null}, "Mg2": {"Vzz_1e21_V_per_m2": null}, "Mg3": {"Vzz_1e21_V_per_m2": 0.14, "asymmetry": 0.3, "isotope": "25Mg", "quadrupole_coupling_size_MHz": 0.685, "highest_NQR_line_MHz": 0.202}, "Mg4": {"Vzz_1e21_V_per_m2": 0.16, "asymmetry": 0.19, "isotope": "25Mg", "quadrupole_coupling_size_MHz": 0.791, "highest_NQR_line_MHz": 0.236}, "Mg5": {"Vzz_1e21_V_per_m2": 0.25, "asymmetry": 0.52, "isotope": "25Mg", "quadrupole_coupling_size_MHz": 1.21, "highest_NQR_line_MHz": 0.347}, "Mg6": {"Vzz_1e21_V_per_m2": 0.32, "asymmetry": 0.85, "isotope": "25Mg", "quadrupole_coupling_size_MHz": 1.54, "highest_NQR_line_MHz": 0.416}, "Mg7": {"Vzz_1e21_V_per_m2": 0.13, "asymmetry": 0.53, "isotope": "25Mg", "quadrupole_coupling_size_MHz": 0.622, "highest_NQR_line_MHz": 0.178}, "Zn": {"Vzz_1e21_V_per_m2": 0.73, "asymmetry": 0.68, "isotope": "67Zn", "quadrupole_coupling_size_MHz": 2.16, "highest_NQR_line_MHz": 0.602}, "Al": {"Vzz_1e21_V_per_m2": 0.98, "asymmetry": 0.22, "Vzz_axis": "along b (towards a neighbouring Zn)", "isotope": "27Al", "quadrupole_coupling_size_MHz": 3.48, "highest_NQR_line_MHz": 1.03}}}, "ground_state": {"method": "r²SCAN", "program": "dft", "energy_above_hull_meV_per_atom": 32, "magnetic_order": "none"}, "notes_on_the_results": {"notes": ["In 10²¹ V/m², Vzz comes out as −0.12 (asymmetry 0.00) at Mg1 and −0.09 (asymmetry 0.85) at Mg2. That isn't given as a value, since it changes much with the k-points.", "At Al, a coarser mesh of k-points changes the gradient by 6%.", "By Löwdin's projections, Al's p orbital along the axis of Vzz holds 1.12 electrons, and the two across it 1.22 each on average. These counts move charge from anions to cations, so they compare only between sites with like neighbours, and to about 0.03 electron. In our tests an imbalance of under 0.2 electron followed the gradient poorly.", "At Mg3, Mg4, Mg5, Mg6, Mg7 and Zn, a coarser mesh of k-points may change the gradient by up to a quarter, or by 0.04 × 10²¹ V/m² where it is small.", "Where the asymmetry is near 1, Vzz's sign and axis say little."]}, "run_times": {"this_property": ["r²SCAN single point with electric field gradients, 2 runs (16 atoms): 14 s (288 k-points) and 25 s (600 k-points) on 16 vCPUs (AMD EPYC).", "r²SCAN single point (16 atoms, 648 k-points): 45 s on 16 vCPUs (AMD EPYC).", "Together these used 22 vCPU-minutes."]}}